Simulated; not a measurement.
{"formula": "SrCa2IrO5", "space_group": "Immm", "property": "magnetic ground state among collinear orders", "method": {"name": "r²SCAN", "program": "dft", "known_error": "On insulators without a U in our tests, it told rightly whether a magnet has a net moment or is an antiferromagnet in 124 of 135, missed measured ordered moments by 0.4 μB on average, and gave an order to 9 of 22 that really have none. Its competing phases and elements may have used any of our builds. Put on one zero, their energies agreed within 0.13 meV per atom in nine of ten, but about one magnetic run in fifty ended in another state."}, "notes": ["The moments are spins alone, and a site's is that within a sphere whose radius is about 0.4 of its atom's shortest bond.", "A label such as O1 counts that element's sites, in the structure's order.", "The ground state leaves out spin–orbit coupling, which may narrow its gap."], "caution": "Some of these results are doubtful; see the notes after them.", "structure": {"cell": {"a": 3.746, "b": 5.716, "c": 11.318}, "sites": [["Sr", "2a", 0, 0, 0], ["Ca", "4j", 0.5, 0, 0.2855], ["Ir", "2c", 0.5, 0.5, 0], ["O", "2d", 0.5, 0, 0.5], ["O", "8l", 0, 0.2425, 0.3669]], "relaxed_in": "r²SCAN", "starting_structure": "a calculated one from the Alexandria database"}, "values": {"magnetic_order": "antiferromagnetic", "kind_of_order_is_decided_in_this_method": true, "net_moment_μB_per_formula_unit": 0.0, "site_moments_μB": {"Ir": [0.27, -0.27], "O1": [0.2, -0.2, 0.0]}, "list_of_orders": [{"order": "the ground state's order (spins opposed in half of the Ir–Ir pairs at 3.74 Å and none at 5.72 Å)", "energy_meV_per_magnetic_atom": -38}, {"order": "no moments", "energy_meV_per_magnetic_atom": -22}, {"order": "parallel spins (0.1 μB on Ir)", "energy_meV_per_magnetic_atom": 0}, {"order": "spins opposed in none of the Ir–Ir pairs at 3.74 Å and all at 5.72 Å", "energy_meV_per_magnetic_atom": 27}]}, "ground_state": {"method": "r²SCAN", "program": "dft", "energy_above_hull_meV_per_atom": 52}, "notes_on_the_results": {"notes": ["By their coarse meshes of k-points, the list's energies can be several meV off.", "Spins are opposed in half of the Ir–Ir pairs at 3.75 Å. The pairs that O bridges at over 140° are Ir–O–Ir at 3.75 Å (180°), half opposed.", "This is the lowest state found from seven collinear starts. The list's distances and energies, per Ir, are from rougher runs with fewer k-points, on the structure relaxed from parallel spins. With the two compared states relaxed and with the full k-points, this state lies 15.7 meV per Ir below the state without moments.", "Its bands and formation energy have no values with spin–orbit coupling, since the further runs for that didn't find the crystal's gap again, even without the coupling.", "The sizes of their spin moments in μB with the coupling, and in brackets without it, are: Ir 0.13 (0.30), O 0.01 (0.00 to 0.23).", "In r²SCAN, a gap as narrow as this crystal's is often half the real one, or less."]}}